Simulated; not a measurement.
{"formula": "Ni2Sc2O7", "space_group": "Fd-3m", "property": "point defect", "of": {"defect": "Ni on Sc's site"}, "method": {"name": "HSE06 supercell at one k-point, with the atoms held where r²SCAN left them after a search in PBEsol, and corrected for its size", "program": "VASP 6.6.1, with our DFT code for the band gap and the permittivities, and pydefect 0.10.1 for the correction"}, "notes": ["Where Ni has a partly filled d or f shell, its levels are less sure, since its structures and spins come from semilocal functionals, and a hybrid too can misplace such a shell.", "Only the nearest neighbours are listed, so longer bonds may be left out. The host's Ni may turn high-spin beside a defect, which wasn't sought, so lower states may have been missed."], "structure": {"origin_choice": 2, "cell": {"a": 9.449}, "sites": [["Ni", "16c", 0, 0, 0], ["Sc", "16d", 0.5, 0.5, 0.5], ["O", "8b", 0.375, 0.375, 0.375], ["O", "48f", 0.335, 0.125, 0.125]], "relaxed_in": "r²SCAN", "starting_structure": "a guess, made by putting other elements into another crystal's structure, and relaxing or resizing it with learned potentials"}, "values": {"host_band_gap_eV": 2.0, "stable_charges": [0, -1], "transition_levels": [{"charges": "0/-1", "above_valence_band_eV": 0.95, "below_conduction_band_eV": 1.06}]}, "ground_state": {"method": "r²SCAN", "program": "our DFT code", "energy_above_hull_meV_per_atom": 0, "magnetic_order": "none"}, "notes_on_the_results": {"notes": ["Charges from +3 to −3 were calculated, in a supercell of 88 atoms whose images lie 9.4 Å apart. There, at one mean-value k-point, away from Γ, VASP relaxed 37 defect structures with PBEsol, and then, with r²SCAN, the best at each charge that the defect held. A relaxation stops, often at its first step in the second functional, once it is predicted to gain under 4 meV more in the first or 8 meV in the second, and that gain is counted. One that runs out of steps may have up to 50 meV left. The size correction (after Kumagai and Oba) uses a static permittivity of 22.", "VASP then ran HSE06 on three of the defect's structures and on the perfect cell, with the atoms held. Those are the states that were stable in r²SCAN or might become so, with any other spin that lay lowest in PBEsol but that neither of the two could hold, and the hybrid hasn't tested any other charge. The valence-band top is the perfect cell's highest level, moved by r²SCAN's step from its k-point to the true top, and the gap of 2.0 eV is HSE06's by our DFT code.", "As the Fermi level rises through the gap, the defect's charge goes from 0 to −1. (0/−1) lies 0.95 eV above the valence-band top and 1.06 eV below the conduction-band bottom. No positive state was found to be stable in the gap (though the crossing (+1/0) lies only 0.03 eV inside the valence band).", "Counting from the valence-band top, the study from r²SCAN's energies, in the same gap, has (+1/0) at 0.71 eV; (0/−1) at 1.41 eV.", "At a charge of 0, with three unpaired electrons and 62% of the atoms' spin on one Ni, it has 8 O at 1.98 to 2.27 Å, where Sc had 8 O at 2.05 to 2.29 Å. At a charge of −1, with two unpaired electrons and 81% of the atoms' spin on one Ni, it has 8 O at 1.99 to 2.33 Å, where Sc had 8 O at 2.05 to 2.29 Å.", "The remaining notes are on the crystal's structure and ground state.", "At its size, the gap in r²SCAN is typically 20 to 40% too narrow, by our tests, and can be under half the real one."], "on_the_method": {"known_error": "This sort of defect wasn't checked systematically, but donors' levels deeper than 0.1 eV were 0.3 eV from measured ones on average, and anion vacancies' 0.5 eV."}}, "run_times": {"this_property": ["Our DFT code, r²SCAN single point (22 atoms, 4×4×4 k-mesh): 8 s on 4 vCPUs (Intel Xeon).", "Our DFT code, HSE06 single point (22 atoms, 4×4×4 k-mesh): 49 s on 16 vCPUs (Intel Xeon).", "Our DFT code, r²SCAN single point with band energies (22 atoms, 5×5×5 k-mesh, bands at 4 k-points): 10 s on 4 vCPUs (Intel Xeon).", "Our DFT code, r²SCAN DFPT Γ-point phonons, permittivity and Born charges with their ground state (22 atoms, 5×5×5 k-mesh, further k-points of its own for the field's response): 97 s on 16 vCPUs (Intel Xeon).", "pydefect, finite-size charge corrections, 39 runs: 2 to 4 s each on 4 vCPUs, summing to 91 s.", "Its runs, timed or not, include those on the perfect crystal, and the semilocal search for the defect's structures."]}}